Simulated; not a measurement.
{"series": "Binding of L, with a charge of 0, to give Zn(II) with 2 × L, at a net charge of +2", "what_changes": "the ligand L", "about": "These values are gathered from the members' own records, and the series may have further members that aren't given here. A pair of members is compared in the methods that have both. The methods disagree on it if two put it in opposite orders, each by more than any stated margin, and it's otherwise too close to tell if one is within that margin. Signs are counted likewise. A percentage is null where the mean size is within the margin. Agreement between methods doesn't show that they're right.", "quantities": [{"quantity": "log₁₀ K of binding, with 12 outer waters", "methods_and_checks": ["Single points in def2-TZVPD and SMD water, with any CCSD(T) in a local approximation (DLPNO) and near its basis limit, on B3LYP-D4's structures and vibrations of the lowest forms that a learned potential proposed, at 25 °C. Any CCSD(T) has ωB97M-V's outer waters. All methods share their arrangements, which scatter by about 6 kJ/mol a solute, so small differences between members may be chance. Against 553 binding constants that were measured, or follow from measured constants, ωB97M-V's values with 12 outer waters were 2.5 powers of ten off on average (50% of their mean size), with a mean error of +1.8. The other methods' average misses were: PBE0-D3(BJ) 3.3, r²SCAN-D4 2.9, CCSD(T) 2.5 (on 131). Between like-charged cases that differ only in the ion or the ligand, the 2741 changes were off by 67% of their measured mean size, and 92% of the 1754 of a power of ten or more had the right sign. Within one oxidation state, the 2708 changes were off by 67% of their measured mean size, and 92% of the 1736 of a power of ten or more had the right sign. The check of ωB97M-V, whose marks were 2 powers of ten, 50% and 85%, was missed."], "members": [{"member": "1,2,4-triazole, as C₂H₃N₃", "note": "[Zn(C₂H₃N₃)(H₂O)₅]²⁺ + C₂H₃N₃ ⇌ [Zn(C₂H₃N₃)₂(H₂O)₄]²⁺ + H₂O.", "ωB97M-V": -0.1, "PBE0-D3(BJ)": 0.8, "r²SCAN-D4": 0.8}, {"member": "ammonia, as NH₃", "note": "[Zn(NH₃)(H₂O)₅]²⁺ + NH₃ ⇌ [Zn(NH₃)₂(H₂O)₄]²⁺ + H₂O.", "ωB97M-V": 3.4, "PBE0-D3(BJ)": 4.3, "r²SCAN-D4": 3.3, "CCSD(T)": 3.4}, {"member": "benzotriazole, as C₆H₅N₃", "note": "[Zn(C₆H₅N₃)(H₂O)₅]²⁺ + C₆H₅N₃ ⇌ [Zn(C₆H₅N₃)₂(H₂O)₄]²⁺ + H₂O. Its record lists a doubt.", "ωB97M-V": 3.9, "PBE0-D3(BJ)": 3.8, "r²SCAN-D4": 3.2}, {"member": "ethanolamine, as C₂H₇NO", "note": "[Zn(C₂H₇NO)(H₂O)₄]²⁺ + C₂H₇NO ⇌ [Zn(C₂H₇NO)₂(H₂O)₂]²⁺ + 2 H₂O.", "ωB97M-V": 3.4, "PBE0-D3(BJ)": 3.7, "r²SCAN-D4": 1.9, "CCSD(T)": 3.8}, {"member": "ethylenediamine, as C₂H₈N₂", "note": "[Zn(C₂H₈N₂)(H₂O)₄]²⁺ + C₂H₈N₂ ⇌ [Zn(C₂H₈N₂)₂(H₂O)₂]²⁺ + 2 H₂O. Its record lists a doubt.", "ωB97M-V": 7.6, "PBE0-D3(BJ)": 8.0, "r²SCAN-D4": 5.9, "CCSD(T)": 8.2}, {"member": "hydroxylamine, as NH₂OH", "note": "[Zn(NH₂OH)(H₂O)₅]²⁺ + NH₂OH ⇌ [Zn(NH₂OH)₂(H₂O)₄]²⁺ + H₂O. Its record lists a doubt.", "ωB97M-V": 3.8, "PBE0-D3(BJ)": 4.4, "r²SCAN-D4": 4.3, "CCSD(T)": 3.8}, {"member": "imidazole, as C₃H₄N₂", "note": "[Zn(C₃H₄N₂)(H₂O)₅]²⁺ + C₃H₄N₂ ⇌ [Zn(C₃H₄N₂)₂(H₂O)₄]²⁺ + H₂O.", "ωB97M-V": 3.9, "PBE0-D3(BJ)": 3.4, "r²SCAN-D4": 3.0}, {"member": "pyrazole, as C₃H₄N₂", "note": "[Zn(C₃H₄N₂)(H₂O)₅]²⁺ + C₃H₄N₂ ⇌ [Zn(C₃H₄N₂)₂(H₂O)₄]²⁺ + H₂O.", "ωB97M-V": 1.5, "PBE0-D3(BJ)": 2.2, "r²SCAN-D4": 1.0}], "agreement": {"margin": 0.5, "all methods": {"on_each_member's_sign": {"agree": 7, "disagree": 0, "too_close_to_tell": 1}, "on_each_pair's_order": {"agree": 17, "disagree": 0, "too_close_to_tell": 11}}, "PBE0-D3(BJ) against ωB97M-V": {"on_each_member's_sign": {"agree": 7, "disagree": 0, "too_close_to_tell": 1}, "on_each_pair's_order": {"agree": 18, "disagree": 0, "too_close_to_tell": 10}, "mean_difference": 0.4, "mean_absolute_difference_as_percent_of_the_mean_size": 15.9, "mean_absolute_difference_in_changes_between_members_as_percent_of_their_mean_size": 23.9}, "r²SCAN-D4 against ωB97M-V": {"on_each_member's_sign": {"agree": 7, "disagree": 0, "too_close_to_tell": 1}, "on_each_pair's_order": {"agree": 17, "disagree": 0, "too_close_to_tell": 11}, "mean_difference": -0.5, "mean_absolute_difference_as_percent_of_the_mean_size": 24.6, "mean_absolute_difference_in_changes_between_members_as_percent_of_their_mean_size": 45.4}, "CCSD(T) against ωB97M-V": {"on_each_member's_sign": {"agree": 4, "disagree": 0}, "on_each_pair's_order": {"agree": 3, "disagree": 0, "too_close_to_tell": 3}, "mean_difference": 0.25, "mean_absolute_difference_as_percent_of_the_mean_size": 5.5, "mean_absolute_difference_in_changes_between_members_as_percent_of_their_mean_size": 16.9}}}, {"quantity": "log₁₀ K of binding, with no outer waters", "methods_and_checks": ["Single points in def2-TZVPD and SMD water, with any CCSD(T) in a local approximation (DLPNO) and near its basis limit, on B3LYP-D4's structures and vibrations of the lowest forms that a learned potential proposed, at 25 °C. Each species' form was chosen by ωB97M-V, allowing for outer waters, and so needn't be its lowest without them, or in another method. Against 553 binding constants that were measured, or follow from measured constants, ωB97M-V's values with no outer waters were 9.3 powers of ten off on average (185% of their mean size), with a mean error of +9.3. The other methods' average misses were: PBE0-D3(BJ) 10.0, r²SCAN-D4 10.1, LC-ωPBE-D3(BJ) 10.4, CCSD(T) 9.1 (on 188). Between like-charged cases that differ only in the ion or the ligand, the 2741 changes were off by 121% of their measured mean size, and 93% of the 1754 of a power of ten or more had the right sign. Within one oxidation state, the 2708 changes were off by 120% of their measured mean size, and 93% of the 1736 of a power of ten or more had the right sign. The check of ωB97M-V, whose marks were 2 powers of ten, 50% and 85%, was missed."], "members": [{"member": "1,2,4-triazole, as C₂H₃N₃", "note": "[Zn(C₂H₃N₃)(H₂O)₅]²⁺ + C₂H₃N₃ ⇌ [Zn(C₂H₃N₃)₂(H₂O)₄]²⁺ + H₂O.", "ωB97M-V": -1.3, "PBE0-D3(BJ)": -0.8, "r²SCAN-D4": -1.1, "LC-ωPBE-D3(BJ)": -0.5}, {"member": "ammonia, as NH₃", "note": "[Zn(NH₃)(H₂O)₅]²⁺ + NH₃ ⇌ [Zn(NH₃)₂(H₂O)₄]²⁺ + H₂O.", "ωB97M-V": 4.0, "PBE0-D3(BJ)": 4.7, "r²SCAN-D4": 4.1, "LC-ωPBE-D3(BJ)": 4.9, "CCSD(T)": 4.1}, {"member": "benzotriazole, as C₆H₅N₃", "note": "[Zn(C₆H₅N₃)(H₂O)₅]²⁺ + C₆H₅N₃ ⇌ [Zn(C₆H₅N₃)₂(H₂O)₄]²⁺ + H₂O. Its record lists a doubt.", "ωB97M-V": 1.2, "PBE0-D3(BJ)": 1.2, "r²SCAN-D4": 0.8, "LC-ωPBE-D3(BJ)": 2.2}, {"member": "ethanolamine, as C₂H₇NO", "note": "[Zn(C₂H₇NO)(H₂O)₄]²⁺ + C₂H₇NO ⇌ [Zn(C₂H₇NO)₂(H₂O)₂]²⁺ + 2 H₂O.", "ωB97M-V": 5.8, "PBE0-D3(BJ)": 6.3, "r²SCAN-D4": 5.5, "LC-ωPBE-D3(BJ)": 7.4, "CCSD(T)": 6.3}, {"member": "ethylenediamine, as C₂H₈N₂", "note": "[Zn(C₂H₈N₂)(H₂O)₄]²⁺ + C₂H₈N₂ ⇌ [Zn(C₂H₈N₂)₂(H₂O)₂]²⁺ + 2 H₂O. Its record lists a doubt.", "ωB97M-V": 9.8, "PBE0-D3(BJ)": 10.9, "r²SCAN-D4": 9.5, "LC-ωPBE-D3(BJ)": 12.2, "CCSD(T)": 10.4}, {"member": "hydroxylamine, as NH₂OH", "note": "[Zn(NH₂OH)(H₂O)₅]²⁺ + NH₂OH ⇌ [Zn(NH₂OH)₂(H₂O)₄]²⁺ + H₂O. Its record lists a doubt.", "ωB97M-V": 1.7, "PBE0-D3(BJ)": 2.9, "r²SCAN-D4": 3.0, "LC-ωPBE-D3(BJ)": 2.7, "CCSD(T)": 1.6}, {"member": "imidazole, as C₃H₄N₂", "note": "[Zn(C₃H₄N₂)(H₂O)₅]²⁺ + C₃H₄N₂ ⇌ [Zn(C₃H₄N₂)₂(H₂O)₄]²⁺ + H₂O.", "ωB97M-V": 3.0, "PBE0-D3(BJ)": 3.3, "r²SCAN-D4": 2.5, "LC-ωPBE-D3(BJ)": 3.9}, {"member": "pyrazole, as C₃H₄N₂", "note": "[Zn(C₃H₄N₂)(H₂O)₅]²⁺ + C₃H₄N₂ ⇌ [Zn(C₃H₄N₂)₂(H₂O)₄]²⁺ + H₂O.", "ωB97M-V": 1.5, "PBE0-D3(BJ)": 1.9, "r²SCAN-D4": 1.3, "LC-ωPBE-D3(BJ)": 2.5}], "agreement": {"margin": 0.5, "all methods": {"on_each_member's_sign": {"agree": 7, "disagree": 0, "too_close_to_tell": 1}, "on_each_pair's_order": {"agree": 24, "disagree": 0, "too_close_to_tell": 4}}, "PBE0-D3(BJ) against ωB97M-V": {"on_each_member's_sign": {"agree": 8, "disagree": 0}, "on_each_pair's_order": {"agree": 24, "disagree": 0, "too_close_to_tell": 4}, "mean_difference": 0.587, "mean_absolute_difference_as_percent_of_the_mean_size": 16.6, "mean_absolute_difference_in_changes_between_members_as_percent_of_their_mean_size": 12.1}, "r²SCAN-D4 against ωB97M-V": {"on_each_member's_sign": {"agree": 8, "disagree": 0}, "on_each_pair's_order": {"agree": 24, "disagree": 0, "too_close_to_tell": 4}, "mean_difference": -0.0125, "mean_absolute_difference_as_percent_of_the_mean_size": 11.7, "mean_absolute_difference_in_changes_between_members_as_percent_of_their_mean_size": 15.4}, "LC-ωPBE-D3(BJ) against ωB97M-V": {"on_each_member's_sign": {"agree": 7, "disagree": 0, "too_close_to_tell": 1}, "on_each_pair's_order": {"agree": 25, "disagree": 0, "too_close_to_tell": 3}, "mean_difference": 1.2, "mean_absolute_difference_as_percent_of_the_mean_size": 33.9, "mean_absolute_difference_in_changes_between_members_as_percent_of_their_mean_size": 13.7}, "CCSD(T) against ωB97M-V": {"on_each_member's_sign": {"agree": 4, "disagree": 0}, "on_each_pair's_order": {"agree": 6, "disagree": 0}, "mean_difference": 0.275, "mean_absolute_difference_as_percent_of_the_mean_size": 6.1, "mean_absolute_difference_in_changes_between_members_as_percent_of_their_mean_size": 9.6}}}, {"quantity": "the product's shortest bond from the centre to that ligand, in Å", "methods_and_checks": ["B3LYP-D4 in C-PCM water, with no outer waters. Each species' form was chosen by ωB97M-V, allowing for outer waters, and so needn't be its lowest without them, or in another method."], "members": [{"member": "1,2,4-triazole, as C₂H₃N₃", "note": "In [Zn(C₂H₃N₃)₂(H₂O)₄]²⁺.", "B3LYP-D4": 2.107}, {"member": "ammonia, as NH₃", "note": "In [Zn(NH₃)₂(H₂O)₄]²⁺.", "B3LYP-D4": 2.101}, {"member": "benzotriazole, as C₆H₅N₃", "note": "In [Zn(C₆H₅N₃)₂(H₂O)₄]²⁺.", "B3LYP-D4": 2.117}, {"member": "ethanolamine, as C₂H₇NO", "note": "In [Zn(C₂H₇NO)₂(H₂O)₂]²⁺.", "B3LYP-D4": 2.1}, {"member": "ethylenediamine, as C₂H₈N₂", "note": "In [Zn(C₂H₈N₂)₂(H₂O)₂]²⁺.", "B3LYP-D4": 2.137}, {"member": "hydroxylamine, as NH₂OH", "note": "In [Zn(NH₂OH)₂(H₂O)₄]²⁺.", "B3LYP-D4": 2.083}, {"member": "imidazole, as C₃H₄N₂", "note": "In [Zn(C₃H₄N₂)₂(H₂O)₄]²⁺.", "B3LYP-D4": 2.069}, {"member": "pyrazole, as C₃H₄N₂", "note": "In [Zn(C₃H₄N₂)₂(H₂O)₄]²⁺.", "B3LYP-D4": 2.081}]}]}